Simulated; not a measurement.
{"series": "Loss of OMe from M(NMe2)(OMe)3 as a radical, in the gas", "what_changes": "the central atom, M", "about": "These values are gathered from the members' own records, and the series may have further members that aren't given here. A pair of members is compared in the methods that have both. The methods disagree on it if two put it in opposite orders, each by more than any stated margin, and it's otherwise too close to tell if one is within that margin. Signs are counted likewise. A percentage is null where the mean size is within the margin. Agreement between methods doesn't show that they're right.", "quantities": [{"quantity": "the reaction's enthalpy at 298 K, in kJ/mol", "methods_and_checks": [{"for": ["Ti(NMe2)(OMe)3", "Zr(NMe2)(OMe)3", "Hf(NMe2)(OMe)3"], "about": "Single points, in Gaussian bases, on PBE0-D3(BJ) structures, with shared vibrational and spin–orbit terms. CCSD(T) is in a triple-zeta basis, with MP2's correction to quadruple zeta. A member may never have been made. The check that follows covers only the members that are marked as within it. On 30 measured transition metals' bond enthalpies (nearly all to F, Cl or methyl, and none of them to Zr or Hf), ωB97M-V is off by a mean of 18 kJ/mol (4.8%), and passes the marks that were set beforehand."}, {"for": ["Si(NMe2)(OMe)3"], "about": "Single points, in Gaussian bases, on PBE0-D3(BJ) structures, with shared vibrational and spin–orbit terms. CCSD(T) is in a triple-zeta basis, with MP2's correction to quadruple zeta. A member may never have been made. The check that follows covers only the members that are marked as within it. On 36 measured main-group bond enthalpies (nearly all to H, halogens or alkyls, and none of them to Ga or In), ωB97M-V is off by a mean of 10 kJ/mol (3.1%), and passes the marks that were set beforehand."}], "members": [{"member": "Ti(NMe2)(OMe)3", "note": "ωB97M-V's reaction energy is 29 kJ/mol below CCSD(T)'s 422 (both electronic), so the main value is unsure.", "ωB97M-V": 379.1, "PBE0-D3(BJ)": 378.3, "r²SCAN-D4": 397.2, "ωB97M(2)": 400.4, "CCSD(T)": 408.2}, {"member": "Zr(NMe2)(OMe)3", "ωB97M-V": 464.0, "PBE0-D3(BJ)": 445.2, "r²SCAN-D4": 440.4, "ωB97M(2)": 466.6, "CCSD(T)": 470.1}, {"member": "Hf(NMe2)(OMe)3", "ωB97M-V": 483.3, "PBE0-D3(BJ)": 461.9, "r²SCAN-D4": 458.3, "ωB97M(2)": 485.4, "CCSD(T)": 495.3}, {"member": "Si(NMe2)(OMe)3", "ωB97M-V": 513.3, "PBE0-D3(BJ)": 479.7, "r²SCAN-D4": 472.9, "ωB97M(2)": 512.8, "CCSD(T)": 517.5}], "agreement": {"margin": 4.0, "all methods": {"on_each_member's_sign": {"agree": 4, "disagree": 0}, "on_each_pair's_order": {"agree": 6, "disagree": 0}}, "PBE0-D3(BJ) against ωB97M-V": {"on_each_member's_sign": {"agree": 4, "disagree": 0}, "on_each_pair's_order": {"agree": 6, "disagree": 0}, "mean_difference": -18.7, "mean_absolute_difference_as_percent_of_the_mean_size": 4.1, "mean_absolute_difference_in_changes_between_members_as_percent_of_their_mean_size": 23.9}, "r²SCAN-D4 against ωB97M-V": {"on_each_member's_sign": {"agree": 4, "disagree": 0}, "on_each_pair's_order": {"agree": 6, "disagree": 0}, "mean_difference": -17.7, "mean_absolute_difference_as_percent_of_the_mean_size": 5.8, "mean_absolute_difference_in_changes_between_members_as_percent_of_their_mean_size": 41.9}, "ωB97M(2) against ωB97M-V": {"on_each_member's_sign": {"agree": 4, "disagree": 0}, "on_each_pair's_order": {"agree": 6, "disagree": 0}, "mean_difference": 6.37, "mean_absolute_difference_as_percent_of_the_mean_size": 1.4, "mean_absolute_difference_in_changes_between_members_as_percent_of_their_mean_size": 15.6}, "CCSD(T) against ωB97M-V": {"on_each_member's_sign": {"agree": 4, "disagree": 0}, "on_each_pair's_order": {"agree": 6, "disagree": 0}, "mean_difference": 12.9, "mean_absolute_difference_as_percent_of_the_mean_size": 2.8, "mean_absolute_difference_in_changes_between_members_as_percent_of_their_mean_size": 19.1}}}, {"quantity": "the length of the bond that breaks, in Å", "methods_and_checks": ["Relaxed in PBE0-D3(BJ), in the DFT code. On 33 measured gas-phase bond lengths, PBE0-D3(BJ) is off by a mean of 0.009 Å (0.5%), and passes the marks that were set beforehand."], "members": [{"member": "Ti(NMe2)(OMe)3", "PBE0-D3(BJ)": 1.799}, {"member": "Zr(NMe2)(OMe)3", "PBE0-D3(BJ)": 1.933}, {"member": "Hf(NMe2)(OMe)3", "PBE0-D3(BJ)": 1.921}, {"member": "Si(NMe2)(OMe)3", "PBE0-D3(BJ)": 1.637}]}]}